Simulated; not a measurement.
{"formula": "ScMg2Sn", "space_group": "P4/mmm", "property": "plasma frequency and Fermi velocity", "method": {"name": "r²SCAN", "program": "The DFT code and BoltzTraP2 26.3.1", "known_error": "In our tests on 28 metals, its plasma frequencies missed the measured ones by 13% in the median and were mostly too high, most of all in the magnets Fe and FeSn, at 1.7 and 2.6 times the measured."}, "notes": ["BoltzTraP2 interpolated the bands from 225 irreducible k-points. The sums over the Fermi surface are at 300 K, without spin–orbit coupling. The plasma frequency is Drude's, unscreened. All electrons are taken to have one mean free path λ, which isn't calculated. Correlations that make electrons heavier are left out."], "structure": {"cell": {"a": 4.357, "c": 4.566}, "sites": [["Sc", "1a", 0, 0, 0], ["Mg", "2e", 0, 0.5, 0.5], ["Sn", "1c", 0.5, 0.5, 0]], "relaxed_in": "r²SCAN", "starting_structure": "a calculated one from the Open Quantum Materials Database"}, "values": {"plasma_frequency_eV": 4.6, "rms_fermi_velocity_1e5_m_per_s": 7.11, "resistivity_times_mean_free_path_1e-16_ohm_m2": 17.1, "lowest_plasma_frequency_eV": 4.36, "highest_plasma_frequency_eV": 4.72, "resistivity_times_mean_free_path_along_best_axis_1e-16_ohm_m2": 16.7, "resistivity_times_mean_free_path_along_worst_axis_1e-16_ohm_m2": 18.0}, "ground_state": {"method": "r²SCAN", "program": "dft", "energy_above_hull_meV_per_atom": 0, "magnetic_order": "none"}, "notes_on_the_results": {"notes": ["The plasma frequency is 4.72 eV in the ab plane and 4.36 along c, with a root mean square of 4.60. On their own k-mesh, these sums have 0.35 states per eV and atom at the Fermi level.", "The resistivity times λ is 16.7 × 10⁻¹⁶ Ω m² in the ab plane and 18.0 along c, with a harmonic mean of 17.1."]}, "run_times": {"this_property": ["r²SCAN single point with band energies, 3 runs (4 atoms, 490 k-points): from 9 s (bands at 90 k-points) to 12 s (bands at 320 k-points) on 4 vCPUs (AMD EPYC), summing to 31 s.", "BoltzTraP2, band interpolation and Boltzmann transport, 2 runs (4 atoms): 8 s (4 bands, 90 irreducible k-points) and 9 s (5 bands, 225 irreducible k-points) on 4 vCPUs (AMD EPYC).", "Together these used 3.2 vCPU-minutes."]}}